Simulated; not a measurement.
{"formula": "Na3Rh3TiS8", "space_group": "R-3m", "property": "effective masses", "method": {"name": "r²SCAN without spin–orbit coupling or phonons, as the bare bands' conductivity masses, averaged over each edge's carriers at 300 K", "program": "The DFT code and BoltzTraP2 26.3.1", "known_error": "We have no test on the edges of a gap that may lie between d levels, whose masses depend strongly on the functional."}, "notes": ["A carrier's mass is the harmonic mean over directions.", "The distance to the next band is the least at one k-point, among the states within 0.1 eV of the edge.", "Coordinates of k are in the reciprocal axes of the conventional cell."], "caution": "Some of these results are doubtful; see the notes after them.", "structure": {"cell": {"a": 7.063, "c": 19.602}, "sites": [["Na", "9d", 0.5, 0, 0.5], ["Rh", "9e", 0.5, 0, 0], ["Ti", "3a", 0, 0, 0], ["S", "6c", 0, 0, 0.2709], ["S", "18h", 0.1636, 0.8364, 0.5999]], "relaxed_in": "r²SCAN", "starting_structure": "a calculated one from the Alexandria database"}, "values": {"electron_mass_mₑ": 0.66, "electron_masses_by_direction_mₑ": {"in the ab plane": 0.45, "along c": 6.1}, "electron_density_of_states_mass_mₑ": 2.1, "effective_density_of_conduction_states_at_300_K_per_cm3": 7.5e+19, "conduction_bottom_at": "zone-boundary point k = (0, 0.5, 1)", "distance_to_the_next_conduction_band_eV": 0.43, "hole_mass_mₑ": 2.5, "hole_masses_by_direction_mₑ": {"in the ab plane": 2.8, "along c": 2.0}, "hole_density_of_states_mass_mₑ": 5.5, "effective_density_of_valence_states_at_300_K_per_cm3": 3.2e+20, "valence_top_at": "zone-boundary point k = (0, 0.5, 1)", "distance_to_the_next_valence_band_eV": 0.16}, "ground_state": {"method": "r²SCAN", "program": "dft", "energy_above_hull_meV_per_atom": 35, "magnetic_order": "none"}, "notes_on_the_results": {"notes": ["The gap of these bands, 0.73 eV, is well under HSE06's with spin–orbit coupling, 1.78, but HSE06 can overstate the gaps of such compounds, so either may be the nearer.", "The remaining notes are on the crystal's structure and ground state.", "At its size, the gap in r²SCAN is typically 20 to 40% too narrow, by our tests, and can be under half the real one."]}, "run_times": {"this_property": ["r²SCAN single point with band energies (15 atoms, 108 k-points, bands at 32 k-points): 18 s on 4 vCPUs (Intel Xeon).", "r²SCAN single point with band energies, 5 runs (15 atoms, 108 k-points): from 7 s (bands at 253 k-points) to 24 s (bands at 178 k-points) on 16 vCPUs, summing to 87 s.", "BoltzTraP2, band interpolation and Boltzmann transport (15 atoms, 7 bands, 488 irreducible k-points): 15 s on 4 vCPUs (AMD EPYC).", "Together these used 25 vCPU-minutes."]}}